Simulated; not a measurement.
{"formula": "Cs4InCl5", "space_group": "I4", "property": "spin–orbit splittings at the band edges", "method": {"name": "r²SCAN with spin–orbit coupling", "program": "dft", "known_error": "In our tests on 11 semiconductors with no atom heavier than tellurium, r²SCAN's split-off energies were typically 5% under the measured ones (in Carrier and Wei, arXiv:cond-mat/0403409), while its gaps are usually too narrow, and its spin splittings have had only one test against measurement (Sakano et al., arXiv:1205.3005)."}, "notes": ["The bands, and so the gap, were made self-consistent with spin–orbit coupling, with no atom moved.", "Coordinates of k are in the reciprocal axes of the conventional cell.", "The remaining notes are on the crystal's structure and ground state.", "The gap of a halide in r²SCAN+rVV10 is typically 25 to 35% too narrow, by our tests."], "caution": "The crystal's structure or ground state is in some doubt; see the notes after the results.", "values": {"r²SCAN_gap_without_the_coupling_eV": 3.95, "r²SCAN_gap_with_the_coupling_eV": 3.92, "valence_top_at": "zone-boundary point k = (0.5, 0.5, 0.5)", "conduction_bottom_at": "near k = (0, 0, 0.5)", "valence_spin_splitting_meV": 0, "conduction_spin_splitting_meV": 9}, "structure": {"cell": {"a": 10.57, "c": 6.903}, "sites": [["Cs", "8c", 0.0941, 0.2912, 0], ["In", "2a", 0, 0, 0.5515], ["Cl", "2a", 0, 0, 0.1663], ["Cl", "8c", 0.0913, 0.2866, 0.5008]], "relaxed_in": "r²SCAN+rVV10", "starting_structure": "a calculated one from the Alexandria database"}, "ground_state": {"method": "r²SCAN+rVV10", "program": "dft", "energy_above_hull_meV_per_atom": 63, "magnetic_order": "none"}, "notes_on_the_results": {"notes": ["Without the coupling, neither edge is a threefold level that lies clear of the other bands, so no split-off energy is given.", "Spins at the valence edge: the band's two branches lie within 1 meV of each other. The edge is a valley away from the k-points at which time reversal makes them meet, so it has no linear coefficient.", "Spins at the conduction edge: the band's two branches lie 8.8 meV apart. The edge is a valley away from the k-points at which time reversal makes them meet, so it has no linear coefficient. Of such points the band comes nearest to the edge at the zone-boundary point k = (0.5, 0, 0.5), 25 meV higher, near which its branches part by 2αk, with α of 0.06 eV Å roughly along [0 1 3], under 0.05 roughly along [3 1 0], and next to nothing at right angles to both.", "The remaining notes are on the crystal's structure and ground state.", "The crystal's relaxation moved far from the starting structure."]}, "run_times": {"this_property": ["r²SCAN single point, 2 runs (10 atoms): 13 s (96 k-points) and 17 s (32 k-points) on 4 vCPUs (Intel Xeon).", "r²SCAN single point with band energies, 3 runs (10 atoms, 32 k-points): from 21 s (bands at 37 k-points) to 56 s (bands at 49 k-points) on 4 vCPUs (Intel Xeon), summing to 1.8 min.", "r²SCAN+SOC single point with band energies (10 atoms, 32 k-points, with a search for the band edges over many further k-points): 47 s on 16 vCPUs (Intel Xeon).", "Together these used 22 vCPU-minutes."]}}